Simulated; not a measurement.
{"formula": "AgCuZnGeTe4", "space_group": "I-4", "property": "Seebeck coefficient against doping and temperature", "of": {"carriers": "holes"}, "method": {"name": "Boltzmann equation at a constant relaxation time, on HSE06's bands with spin–orbit coupling, as our own script fitted them to its levels and r²SCAN's", "program": "The DFT code and BoltzTraP2 26.3.1", "known_error": "In our tests on five undoped semimetals at 300 K, it had the wrong sign in two, and missed the measured coefficients by 8 to 79 μV/K, while it gave another, Fe₂VAl, a false gap of about 1 eV. In later tests with the DFT code on ScAs and WSi₂, whose bands overlap by over 1 eV, it had the right signs, and missed their small coefficients by up to 7 μV/K. Our only test on a doped crystal whose bands overlap by over 0.1 eV in r²SCAN was Cu₃SbSe₄, which is really a semiconductor, and there it missed measured coefficients by up to 370 μV/K."}, "notes": ["BoltzTraP2 interpolated the bands from 242 k-points that symmetry leaves distinct, and misses further points near the edges by about 1 meV.", "The undoped values hang on the gap, and the coefficient above all on the assumption that electrons and holes have the same relaxation time.", "Each mass is that of one parabolic band with as many holes and the same conductivity or Seebeck coefficient. Those are of the holes alone, and count the undoped crystal's own among them.", "The values without an axis are for grains of all orientations side by side.", "While one sign of carrier conducts, the coefficient depends on how the relaxation time changes with energy, and not on its length. The second set of values has scattering in proportion to the density of states, which in doped crystals missed measurements by more, nearly always falling short, and sometimes had the wrong sign.", "Doping only moves the Fermi level in the static crystal's bands, which is crude at 10²¹ per cm³. Phonon drag and polarons are left out, and whether the crystal can be so doped or so heated isn't calculated.", "The remaining notes are on the crystal's structure and ground state.", "r²SCAN+rVV10 puts Cu's and Ag's filled d levels too high, so such a compound's gap is typically 0.6 to 1.1 eV too narrow, and can close."], "caution": "Some of these results are doubtful; see the notes after them.", "values": {"net_doping_per_cm3": [1e+18, 1e+19, 1e+20, 1e+21], "seebeck_coefficient_microvolt_per_K": {"300 K": [335, 208, 79, 28], "600 K": [-45, 197, 147, 57], "900 K": [-48, 36, 187, 85]}, "seebeck_coefficient_with_scattering_by_density_of_states_microvolt_per_K": {"300 K": [268, 146, 33, 5], "600 K": [-86, 107, 78, 11], "900 K": [-81, -33, 98, 19]}, "seebeck_coefficient_by_axis_microvolt_per_K": {"a": {"300 K": [335, 210, 77, 29], "600 K": [-61, 189, 146, 59], "900 K": [-69, 15, 186, 89]}, "c": {"300 K": [336, 206, 83, 26], "600 K": [-8, 215, 149, 52], "900 K": [3, 82, 189, 76]}}, "conductivity_over_relaxation_time_1e18_per_ohm_m_s": {"300 K": [0.075, 0.68, 6.2, 46], "600 K": [0.58, 0.81, 5.9, 46], "900 K": [2.0, 1.9, 5.8, 44]}, "conductivity_over_relaxation_time_by_axis_1e18_per_ohm_m_s": {"a": {"300 K": [0.075, 0.68, 6.2, 47], "600 K": [0.61, 0.82, 5.9, 46], "900 K": [2.1, 2.0, 5.7, 45]}, "c": {"300 K": [0.075, 0.66, 6.4, 46], "600 K": [0.53, 0.79, 6.0, 45], "900 K": [1.7, 1.8, 5.8, 43]}}, "undoped_seebeck_coefficient_microvolt_per_K": {"300 K": -137, "600 K": -86, "900 K": -57}, "undoped_seebeck_coefficient_with_scattering_by_density_of_states_microvolt_per_K": {"300 K": -162, "600 K": -113, "900 K": -86}, "undoped_seebeck_coefficient_by_axis_microvolt_per_K": {"a": {"300 K": -151, "600 K": -101, "900 K": -78}, "c": {"300 K": -107, "600 K": -49, "900 K": -6}}, "undoped_conductivity_over_relaxation_time_1e18_per_ohm_m_s": {"300 K": 0.034, "600 K": 0.6, "900 K": 2.0}, "undoped_conductivity_over_relaxation_time_by_axis_1e18_per_ohm_m_s": {"a": {"300 K": 0.035, "600 K": 0.63, "900 K": 2.1}, "c": {"300 K": 0.032, "600 K": 0.54, "900 K": 1.7}}, "undoped_carriers_of_each_sign_per_cm3": {"300 K": 1.8e+17, "600 K": 3.4e+18, "900 K": 1.3e+19}, "fermi_level_below_the_valence_band_top_eV": {"300 K": [-0.05, 0.02, 0.14, 0.47], "600 K": [-0.1, -0.04, 0.12, 0.46], "900 K": [-0.1, -0.08, 0.08, 0.44]}, "conductivity_mass_in_electron_masses": {"300 K": [0.41, 0.42, 0.45, 0.61], "600 K": [0.44, 0.45, 0.48, 0.62], "900 K": [0.48, 0.48, 0.51, 0.64]}, "seebeck_mass_in_electron_masses": {"300 K": [0.46, 0.48, 0.59, 0.94], "600 K": [0.56, 0.57, 0.65, 0.96], "900 K": [0.65, 0.66, 0.71, 0.99]}, "highest_power_factor_over_relaxation_time_1e10_W_per_m_K2_s": {"300 K": 4.1, "600 K": 15, "900 K": 32}, "doping_at_that_power_factor_per_cm3": {"300 K": 3e+20, "600 K": 1e+21, "900 K": 1e+21}, "seebeck_coefficient_at_that_power_factor_microvolt_per_K": {"300 K": 53, "600 K": 57, "900 K": 85}, "with_a_coefficient_of_at_least_100_microvolt_per_K": {"highest_power_factor_over_relaxation_time_1e10_W_per_m_K2_s": {"300 K": 4.0, "600 K": 14, "900 K": 31}, "doping_at_that_power_factor_per_cm3": {"300 K": 6e+19, "600 K": 3e+20, "900 K": 6e+20}, "seebeck_coefficient_at_that_power_factor_microvolt_per_K": {"300 K": 103, "600 K": 100, "900 K": 101}}, "gap_of_these_bands_eV": 0.19}, "structure": {"cell": {"a": 6.098, "c": 12.204}, "sites": [["Ag", "2a", 0, 0, 0], ["Cu", "2b", 0, 0, 0.5], ["Zn", "2c", 0, 0.5, 0.25], ["Ge", "2d", 0, 0.5, 0.75], ["Te", "8g", 0.2345, 0.2393, 0.6236]], "relaxed_in": "r²SCAN+rVV10", "starting_structure": "a calculated one from the Open Quantum Materials Database"}, "ground_state": {"method": "r²SCAN+rVV10", "program": "dft", "energy_above_hull_meV_per_atom": 25, "magnetic_order": "none"}, "notes_on_the_results": {"notes": ["The bands are r²SCAN's, corrected by a fit to HSE06's own levels at 59 k-points. Near the edges the fit misses a point that is left out of it by about 26 meV, on average.", "The bands have a gap of 0.19 eV, against an overlap of 0.22 eV in r²SCAN with spin–orbit coupling. HSE06 was made self-consistent on a thin k-mesh, which can widen a narrow gap by about 0.05 eV.", "Within 0.3 eV of their top, the valence bands have maxima at Γ (one valley) and at Γ (one valley, 0.07 eV lower). Near the conduction band's bottom the fit misses one of HSE06's own levels by 40 meV.", "If the real crystal has a gap, even HSE06 may leave it too narrow or closed, since the structure was relaxed without one, which can move the bonds that set it.", "The undoped crystal's own electrons and holes change the coefficient by 10 μV/K or more up to 10¹⁸ per cm³ at 300 K, up to 10¹⁹ at 600 K and up to 10²⁰ at 900 K, and the second set's often at heavier doping and lower temperature too. Those values, of which some even have their sign reversed, hang on the gap, and on giving electrons and holes the same relaxation time.", "The highest power factor is sought among the dopings of 10¹⁷ to 10²¹ per cm³ that give the coefficient the carriers' own sign, and leave the Fermi level within 0.5 eV of the gap. At 600 and 900 K it is still rising at one of those limits. At 300, 600 and 900 K its coefficient is under 100 μV/K in size, so the carriers' own conduction of heat would leave a poor thermoelectric."]}, "run_times": {"this_property": ["r²SCAN single point, 2 runs (8 atoms): 12 s (4×4×4 k-mesh) and 32 s (432 k-points) on 4 vCPUs (AMD EPYC).", "r²SCAN single point with band energies, 2 runs (8 atoms, 200 k-points): 20 s (bands at 162 k-points) and 34 s (bands at 476 k-points) on 16 vCPUs (AMD EPYC).", "r²SCAN single point with band energies (8 atoms, 200 k-points, bands at 18 k-points): 23 s on 4 vCPUs (AMD EPYC).", "r²SCAN+SOC single point with band energies, 9 runs (8 atoms, 245 k-points): from 25 s (bands at 15 k-points) to 63 s (bands at 85 k-points) on 16 vCPUs (AMD EPYC), summing to 6.6 min.", "Gaussian-process model of a hybrid's correction to the bands, 5 runs: 1 to 2 s each on 4 vCPUs, summing to 6 s.", "HSE06+SOC single point with band energies, 4 runs (8 atoms, 16 k-points, light settings): from 3.8 min to 4.8 min (both of those: bands at 12 k-points) on 16 vCPUs (AMD EPYC), summing to 18 min.", "BoltzTraP2, band interpolation and Boltzmann transport (8 atoms, 8 bands, 242 irreducible k-points): 10 s on 4 vCPUs (Intel Xeon).", "BoltzTraP2, band interpolation and search for valleys (8 atoms, 8 bands, 242 irreducible k-points): 10 s on 4 vCPUs (Intel Xeon).", "Together these used 6.8 vCPU-hours."]}}